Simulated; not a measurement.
{"series": "Rh adatoms at a close-packed step of metals' bcc (110) faces", "what_changes": "the substrate's metal", "about": "These values are gathered from the members' own records, and the series may have further members that aren't given here. A pair of members is compared in the methods that have both. The methods disagree on it if two put it in opposite orders, each by more than any stated margin, and it's otherwise too close to tell if one is within that margin. Signs are counted likewise. A percentage is null where the mean size is within the margin. Agreement between methods doesn't show that they're right.", "quantities": [{"quantity": "barrier for hopping along the step's foot, in eV", "methods_and_checks": ["Plane-wave PAW in the DFT code. Sites and paths were searched on a learned potential that was corrected to each member's first method, and were converged in every semilocal one, while any hybrid's values are single points. The steps lie only four to six rows apart, and wider terraces weren't tried. That, the slab's thinness and its k-mesh can each move a small value by a large part of itself. A barrier for hopping is the highest saddle on the lowest route that was found from the adatom's lowest site to a copy of it, less that site's energy. Against 5 measured barriers along steps, r²SCAN+rVV10's median error is 35% (0.27 eV), and against 10 measured Ehrlich–Schwoebel barriers it is 0.15 eV (120% of their mean size), with 0.68 eV the worst. PBEsol's are 39% and 136%, and RPBE's 30% and 98%. Always guessing the median measured value would err by 18% and 0.05 eV (44%), so both miss our marks. It was noticed afterwards that one measured descent probably counts from a trap at the step's brink. Counted so, r²SCAN+rVV10's median error falls to 0.10 eV (85%), which still misses. Real steps have kinks, at which descent can be easier."], "members": [{"member": "V(110)", "note": "Its own record lists a doubt, and the adatom is only metastable on the surface.", "PBEsol": 0.377, "r²SCAN+rVV10": 0.49, "RPBE": 0.38}, {"member": "Fe(110)", "note": "Its own record lists a doubt, and the adatom is only metastable on the surface.", "RPBE": 0.365, "r²SCAN+rVV10": 0.387}, {"member": "Nb(110)", "note": "Its own record lists a doubt.", "PBEsol": 0.482, "r²SCAN+rVV10": 0.459, "RPBE": 0.447}, {"member": "Mo(110)", "note": "Its own record lists a doubt.", "r²SCAN+rVV10": 0.519, "PBEsol": 0.513, "RPBE": 0.444}, {"member": "Ta(110)", "note": "Its own record lists a doubt.", "PBEsol": 0.574, "r²SCAN+rVV10": 0.555, "RPBE": 0.518}, {"member": "W(110)", "note": "Its own record lists a doubt.", "r²SCAN+rVV10": 0.574, "PBEsol": 0.548, "RPBE": 0.483}], "agreement": {"margin": 0.02, "RPBE against r²SCAN+rVV10": {"on_each_member's_sign": {"agree": 6, "disagree": 0}, "on_each_pair's_order": {"agree": 11, "disagree": 1, "too_close_to_tell": 3}, "mean_difference": -0.0578, "mean_absolute_difference_as_percent_of_the_mean_size": 11.6, "mean_absolute_difference_in_changes_between_members_as_percent_of_their_mean_size": 58.7}, "PBEsol against r²SCAN+rVV10": {"on_each_member's_sign": {"agree": 5, "disagree": 0}, "on_each_pair's_order": {"agree": 8, "disagree": 1, "too_close_to_tell": 1}, "mean_difference": -0.0206, "mean_absolute_difference_as_percent_of_the_mean_size": 7.2, "mean_absolute_difference_in_changes_between_members_as_percent_of_their_mean_size": 107.5}}}, {"quantity": "Ehrlich–Schwoebel barrier, by a hop, in eV", "methods_and_checks": ["Plane-wave PAW in the DFT code. Sites and paths were searched on a learned potential that was corrected to each member's first method, and were converged in every semilocal one, while any hybrid's values are single points. The steps lie only four to six rows apart, and wider terraces weren't tried. That, the slab's thinness and its k-mesh can each move a small value by a large part of itself. An Ehrlich–Schwoebel barrier is the descent's saddle less that of the terrace's hop. Against 5 measured barriers along steps, r²SCAN+rVV10's median error is 35% (0.27 eV), and against 10 measured Ehrlich–Schwoebel barriers it is 0.15 eV (120% of their mean size), with 0.68 eV the worst. PBEsol's are 39% and 136%, and RPBE's 30% and 98%. Always guessing the median measured value would err by 18% and 0.05 eV (44%), so both miss our marks. It was noticed afterwards that one measured descent probably counts from a trap at the step's brink. Counted so, r²SCAN+rVV10's median error falls to 0.10 eV (85%), which still misses. Real steps have kinks, at which descent can be easier."], "members": [{"member": "V(110)", "note": "Its own record lists a doubt, and the adatom is only metastable on the surface.", "PBEsol": 1.212, "r²SCAN+rVV10": 1.483, "RPBE": 1.165}, {"member": "Fe(110)", "note": "Its own record lists a doubt, and the adatom is only metastable on the surface.", "RPBE": 1.159, "r²SCAN+rVV10": 1.565}, {"member": "Nb(110)", "note": "Its own record lists a doubt.", "PBEsol": 0.948, "r²SCAN+rVV10": 0.99, "RPBE": 0.846}, {"member": "Mo(110)", "note": "Its own record lists a doubt.", "r²SCAN+rVV10": 0.721, "PBEsol": 0.702, "RPBE": 0.566}, {"member": "Ta(110)", "note": "Its own record lists a doubt.", "PBEsol": 0.993, "r²SCAN+rVV10": 1.015, "RPBE": 0.861}, {"member": "W(110)", "note": "Its own record lists a doubt.", "r²SCAN+rVV10": 0.69, "PBEsol": 0.663, "RPBE": 0.534}], "agreement": {"margin": 0.02, "RPBE against r²SCAN+rVV10": {"on_each_member's_sign": {"agree": 6, "disagree": 0}, "on_each_pair's_order": {"agree": 13, "disagree": 0, "too_close_to_tell": 2}, "mean_difference": -0.222, "mean_absolute_difference_as_percent_of_the_mean_size": 20.6, "mean_absolute_difference_in_changes_between_members_as_percent_of_their_mean_size": 27.0}, "PBEsol against r²SCAN+rVV10": {"on_each_member's_sign": {"agree": 5, "disagree": 0}, "on_each_pair's_order": {"agree": 10, "disagree": 0}, "mean_difference": -0.0762, "mean_absolute_difference_as_percent_of_the_mean_size": 7.8, "mean_absolute_difference_in_changes_between_members_as_percent_of_their_mean_size": 27.9}}}, {"quantity": "Ehrlich–Schwoebel barrier, by exchange, in eV", "methods_and_checks": ["Plane-wave PAW in the DFT code. Sites and paths were searched on a learned potential that was corrected to each member's first method, and were converged in every semilocal one, while any hybrid's values are single points. The steps lie only four to six rows apart, and wider terraces weren't tried. That, the slab's thinness and its k-mesh can each move a small value by a large part of itself. An Ehrlich–Schwoebel barrier is the descent's saddle less that of the terrace's hop. Against 5 measured barriers along steps, r²SCAN+rVV10's median error is 35% (0.27 eV), and against 10 measured Ehrlich–Schwoebel barriers it is 0.15 eV (120% of their mean size), with 0.68 eV the worst. PBEsol's are 39% and 136%, and RPBE's 30% and 98%. Always guessing the median measured value would err by 18% and 0.05 eV (44%), so both miss our marks. It was noticed afterwards that one measured descent probably counts from a trap at the step's brink. Counted so, r²SCAN+rVV10's median error falls to 0.10 eV (85%), which still misses. Real steps have kinks, at which descent can be easier."], "members": [{"member": "V(110)", "note": "Its own record lists a doubt, and the adatom is only metastable on the surface.", "PBEsol": 0.151, "r²SCAN+rVV10": 0.223, "RPBE": 0.253}, {"member": "Fe(110)", "note": "Its own record lists a doubt, and the adatom is only metastable on the surface.", "RPBE": 0.123, "r²SCAN+rVV10": 0.082}, {"member": "Nb(110)", "note": "Its own record lists a doubt.", "PBEsol": 0.139, "r²SCAN+rVV10": 0.155, "RPBE": 0.29}, {"member": "Mo(110)", "note": "Its own record lists a doubt.", "r²SCAN+rVV10": 0.595, "PBEsol": 0.485, "RPBE": 0.566}, {"member": "Ta(110)", "note": "Its own record lists a doubt.", "PBEsol": 0.288, "r²SCAN+rVV10": 0.31, "RPBE": 0.455}, {"member": "W(110)", "note": "Its own record lists a doubt.", "r²SCAN+rVV10": 1.123, "PBEsol": 0.99, "RPBE": 1.06}], "agreement": {"margin": 0.02, "RPBE against r²SCAN+rVV10": {"on_each_member's_sign": {"agree": 6, "disagree": 0}, "on_each_pair's_order": {"agree": 14, "disagree": 1}, "mean_difference": 0.0432, "mean_absolute_difference_as_percent_of_the_mean_size": 17.8, "mean_absolute_difference_in_changes_between_members_as_percent_of_their_mean_size": 23.3}, "PBEsol against r²SCAN+rVV10": {"on_each_member's_sign": {"agree": 5, "disagree": 0}, "on_each_pair's_order": {"agree": 9, "disagree": 0, "too_close_to_tell": 1}, "mean_difference": -0.0706, "mean_absolute_difference_as_percent_of_the_mean_size": 14.7, "mean_absolute_difference_in_changes_between_members_as_percent_of_their_mean_size": 14.0}}}, {"quantity": "energy at the step's foot, from the terrace, in eV", "methods_and_checks": ["Plane-wave PAW in the DFT code. Sites and paths were searched on a learned potential that was corrected to each member's first method, and were converged in every semilocal one, while any hybrid's values are single points. The steps lie only four to six rows apart, and wider terraces weren't tried. That, the slab's thinness and its k-mesh can each move a small value by a large part of itself. It is negative where the step's foot binds the adatom more strongly than the terrace does. It wasn't checked against measurements."], "members": [{"member": "V(110)", "note": "Its own record lists a doubt, and the adatom is only metastable on the surface.", "PBEsol": -0.655, "r²SCAN+rVV10": -0.449, "RPBE": -0.441}, {"member": "Fe(110)", "note": "Its own record lists a doubt, and the adatom is only metastable on the surface.", "RPBE": -0.454, "r²SCAN+rVV10": -0.475}, {"member": "Nb(110)", "note": "Its own record lists a doubt.", "PBEsol": -0.677, "r²SCAN+rVV10": -0.618, "RPBE": -0.483}, {"member": "Mo(110)", "note": "Its own record lists a doubt.", "r²SCAN+rVV10": -0.293, "PBEsol": -0.353, "RPBE": -0.182}, {"member": "Ta(110)", "note": "Its own record lists a doubt.", "PBEsol": -0.64, "r²SCAN+rVV10": -0.613, "RPBE": -0.453}, {"member": "W(110)", "note": "Its own record lists a doubt.", "r²SCAN+rVV10": -0.134, "PBEsol": -0.188, "RPBE": -0.02}], "agreement": {"margin": 0.02, "RPBE against r²SCAN+rVV10": {"on_each_member's_sign": {"agree": 5, "disagree": 0, "too_close_to_tell": 1}, "on_each_pair's_order": {"agree": 11, "disagree": 0, "too_close_to_tell": 4}, "mean_difference": 0.0915, "mean_absolute_difference_as_percent_of_the_mean_size": 21.3, "mean_absolute_difference_in_changes_between_members_as_percent_of_their_mean_size": 32.4}, "PBEsol against r²SCAN+rVV10": {"on_each_member's_sign": {"agree": 5, "disagree": 0}, "on_each_pair's_order": {"agree": 8, "disagree": 0, "too_close_to_tell": 2}, "mean_difference": -0.0812, "mean_absolute_difference_as_percent_of_the_mean_size": 19.3, "mean_absolute_difference_in_changes_between_members_as_percent_of_their_mean_size": 28.3}}}, {"quantity": "adsorption energy at the step's foot, in eV", "methods_and_checks": ["Plane-wave PAW in the DFT code. Sites and paths were searched on a learned potential that was corrected to each member's first method, and were converged in every semilocal one, while any hybrid's values are single points. The steps lie only four to six rows apart, and wider terraces weren't tried. That, the slab's thinness and its k-mesh can each move a small value by a large part of itself. An adsorption energy is from the clean slab and the free atom, and is negative where the atom binds. Against 26 measured adsorption energies of metal atoms, nearly all on metals, r²SCAN+rVV10's median error is 26% (0.53 eV; always guessing the measured median gives 15%), and it binds too strongly in 21. That misses our mark of 10%."], "members": [{"member": "V(110)", "note": "Its own record lists a doubt, and the adatom is only metastable on the surface.", "PBEsol": -7.808, "r²SCAN+rVV10": -6.832, "RPBE": -6.328}, {"member": "Fe(110)", "note": "Its own record lists a doubt, and the adatom is only metastable on the surface.", "RPBE": -5.304, "r²SCAN+rVV10": -6.22}, {"member": "Nb(110)", "note": "Its own record lists a doubt.", "PBEsol": -7.49, "r²SCAN+rVV10": -6.719, "RPBE": -6.056}, {"member": "Mo(110)", "note": "Its own record lists a doubt.", "r²SCAN+rVV10": -6.272, "PBEsol": -7.133, "RPBE": -5.621}, {"member": "Ta(110)", "note": "Its own record lists a doubt.", "PBEsol": -7.932, "r²SCAN+rVV10": -7.239, "RPBE": -6.496}, {"member": "W(110)", "note": "Its own record lists a doubt.", "r²SCAN+rVV10": -6.506, "PBEsol": -7.335, "RPBE": -5.828}], "agreement": {"margin": 0.02, "all methods": {"on_each_member's_sign": {"agree": 6, "disagree": 0}, "on_each_pair's_order": {"agree": 15, "disagree": 0}}, "RPBE against r²SCAN+rVV10": {"on_each_member's_sign": {"agree": 6, "disagree": 0}, "on_each_pair's_order": {"agree": 15, "disagree": 0}, "mean_difference": 0.692, "mean_absolute_difference_as_percent_of_the_mean_size": 10.4, "mean_absolute_difference_in_changes_between_members_as_percent_of_their_mean_size": 33.6}, "PBEsol against r²SCAN+rVV10": {"on_each_member's_sign": {"agree": 5, "disagree": 0}, "on_each_pair's_order": {"agree": 10, "disagree": 0}, "mean_difference": -0.826, "mean_absolute_difference_as_percent_of_the_mean_size": 12.3, "mean_absolute_difference_in_changes_between_members_as_percent_of_their_mean_size": 29.0}}}]}